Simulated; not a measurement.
{"formula": "ScMg2Zr", "space_group": "P4/mmm", "property": "relaxed structure and formation energy", "method": {"name": "r²SCAN", "program": "dft", "known_error": "On alloys and other crystals with few anions or none in our tests, it missed measured formation enthalpies by 0.05 eV per atom and volumes by 1.5% on average. Its competing phases and elements may have used any of our builds. Put on one zero, their energies agreed within 0.13 meV per atom in nine of ten, but about one magnetic run in fifty ended in another state."}, "notes": ["A learned potential took the relaxation's first steps, and DFT finished it. No distortion of lower symmetry was looked for, except any that an order of spins or orbitals brings, so the crystal may be unstable against one.", "The hull is built from a list of measured and predicted phases of these elements, in the same method. Most of those were relaxed by a learned potential and then loosely by DFT, which in a few left the potential's cell as it was.", "In our tests the cohesive energies of 22 transition metals missed by 0.4 eV per atom on average, and a compound carries its elements' errors in proportion.", "The states at the Fermi level are averaged over about 0.1 eV.", "The formation energy is relative to hcp Sc (ferromagnetic in r²SCAN, unlike the real metal; the moments lower that metal by about 40 meV per Sc atom), hcp Mg and ω-Zr (lower in r²SCAN than its usual form)."], "caution": "Some of these results are doubtful; see the notes after them.", "values": {"formation_energy_eV_per_atom": 0.027, "energy_above_hull_meV_per_atom": 84, "cohesive_energy_eV_per_atom": 3.26, "band_gap_eV": 0.0, "states_at_fermi_level_per_eV_per_atom": 0.86, "unenhanced_sommerfeld_coefficient_mJ_per_K2_per_mol_of_atoms": 2.02, "density_g_per_cm3": 3.41, "volume_Å3_per_atom": 22.51, "magnetic_order": "ferromagnetic", "kind_of_order_is_decided_in_this_method": false, "net_moment_μB_per_formula_unit": 0.23, "dimensions_of_bonding": 3, "is_polar": false, "nearest_neighbours_Å": {"Mg–Zr": 3.08, "Sc–Mg": 3.09}, "neighbours": {"Sc": "8 Mg at 3.09 Å, 4 Sc at 3.48 Å and 2 Zr at 3.71 Å", "Mg": "4 Zr at 3.08 Å, 4 Sc at 3.09 Å and 4 Mg at 3.48 Å", "Zr": "8 Mg at 3.08 Å, 4 Zr at 3.48 Å and 2 Sc at 3.71 Å"}, "lowest_mixture_of_other_formulas": [{"formula": "Sc2Mg2Zr", "space_group": "I4/mmm", "share_of_atoms": 0.5, "formation_energy_eV_per_atom": -0.044, "structure_is_from": "Alexandria"}, {"formula": "MgZr", "space_group": "P4/nmm", "share_of_atoms": 0.3, "formation_energy_eV_per_atom": -0.023, "structure_is_from": "OQMD"}, {"formula": "ScMg3", "space_group": "P6_3/mmc", "share_of_atoms": 0.2, "formation_energy_eV_per_atom": -0.033, "structure_is_from": "the Materials Project"}], "energy_above_that_mixture_meV_per_atom": 62}, "structure": {"cell": {"a": 3.483, "c": 7.422}, "sites": [["Sc", "1a", 0, 0, 0], ["Mg", "2h", 0.5, 0.5, 0.2505], ["Zr", "1b", 0, 0, 0.5]], "relaxed_in": "r²SCAN", "before_relaxation": {"source": "a calculated one from the Alexandria database", "space_group": "P4/mmm", "cell": {"a": 3.471, "c": 7.46}, "sites": [["Sc", "1a", 0, 0, 0], ["Mg", "2h", 0.5, 0.5, 0.2504], ["Zr", "1b", 0, 0, 0.5]]}}, "notes_on_the_results": {"notes": ["The crystal lies 84 meV per atom above another structure of this formula, one from Alexandria in space group P4mm. That structure has a formation energy of −0.057 eV per atom and 23.2 Å³ per atom, and is listed with 4 atoms in its primitive cell. On its own mesh of k-points, that structure's gap is zero in r²SCAN.", "The magnetic order is undecided, since the lowest states are too close to rank with confidence. DFT often gives a metal weak moments that the real one lacks, so this one's may not be real."]}, "run_times": {"relaxation_and_ground_state": ["The learned potential PET-MAD, first guess at the structure, which DFT may not use (4 atoms): 9 s on 4 vCPUs (AMD EPYC).", "r²SCAN single point, 12 runs: from 8 s (4 atoms, 384 k-points, light settings) to 52 s (8 atoms, 200 k-points, spin-polarised, light settings) on 4 vCPUs (Intel Xeon), summing to 4.9 min.", "r²SCAN relaxation (4 atoms, 432 k-points, spin-polarised, 5 steps): 38 s on 4 vCPUs (Intel Xeon).", "r²SCAN relaxation, 2 runs (4 atoms, 2,352 k-points): 8 s (5 steps) and 15 s (spin-polarised, 6 steps) on 16 vCPUs.", "r²SCAN single point with band energies (4 atoms, 2,352 k-points, bands at 234 k-points, spin-polarised): 18 s on 16 vCPUs (Intel Xeon).", "Together these used 34 vCPU-minutes."]}}